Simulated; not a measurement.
{"formula": "RbLaF4", "space_group": "P4/mmm", "property": "effective masses", "method": {"name": "r²SCAN without spin–orbit coupling or phonons, as the bare bands' conductivity masses, averaged over each edge's carriers at 300 K", "program": "The DFT code and BoltzTraP2 26.3.1"}, "notes": ["A carrier's mass is the harmonic mean over directions.", "The distance to the next band is the least at one k-point, among the states within 0.1 eV of the edge.", "A density-of-states mass gives the effective density of states at 300 K, and can lie under the conductivity mass where a band isn't parabolic.", "Values are capped at 50 mₑ. A heavier mass is only rough, and the interpolation's noise can make it far too light.", "The remaining notes are on the crystal's structure and ground state.", "The gap of a halide in r²SCAN is typically 25 to 35% too narrow, by our tests."], "caution": "Some of these results are doubtful; see the notes after them.", "structure": {"cell": {"a": 4.097, "c": 6.542}, "sites": [["Rb", "1a", 0, 0, 0], ["La", "1d", 0.5, 0.5, 0.5], ["F", "4i", 0, 0.5, 0.2962]], "relaxed_in": "r²SCAN", "starting_structure": "a calculated one from the Alexandria database"}, "values": {"electron_mass_mₑ": 6.9, "electron_masses_by_direction_mₑ": {"in the ab plane": 6.5, "along c": 8.0}, "electron_density_of_states_mass_mₑ": 5.9, "effective_density_of_conduction_states_at_300_K_per_cm3": 3.6e+20, "conduction_bottom_at": "A", "distance_to_the_next_conduction_band_eV": 0.03, "hole_mass_mₑ": 4.0, "hole_masses_by_direction_mₑ": {"in the ab plane": 2.7, "along c": "over 50"}, "hole_density_of_states_mass_mₑ": 5.5, "effective_density_of_valence_states_at_300_K_per_cm3": 3.2e+20, "valence_top_at": "M", "distance_to_the_next_valence_band_eV": 0.13}, "ground_state": {"method": "r²SCAN", "program": "dft", "energy_above_hull_meV_per_atom": 24, "magnetic_order": "none"}, "notes_on_the_results": {"notes": ["Holes, whose edge lies at M: 2.68 mₑ in the ab plane and 230 along c, with a harmonic mean of 3.99. Their density-of-states mass, with all bands and valleys, is 5.46 mₑ. At the edge's own wavevector, the next band lies 0.16 eV lower. Among the states within 0.1 eV of the edge, that vertical distance falls to about 0.13 eV.", "HSE06 puts the conduction bottom at Γ, so the electrons' masses may differ from these.", "The remaining notes are on the crystal's structure and ground state.", "The crystal lies 24 meV per atom above another structure of this formula, a measured one (COD 4328355) in space group Pnma."], "on_the_method": {"known_error": "We have no test on bands as narrow as its electrons' and holes', whose masses depend strongly on the functional, and whose real carriers often hop as small polarons."}}, "run_times": {"this_property": ["r²SCAN single point with band energies, 6 runs (6 atoms, 96 k-points): from 3 s (bands at 7 k-points) to 13 s (bands at 320 k-points) on 4 vCPUs (Intel Xeon), summing to 44 s.", "BoltzTraP2, band interpolation and Boltzmann transport (6 atoms, 13 bands, 193 irreducible k-points): 10 s on 4 vCPUs (AMD EPYC).", "Together these used 3.6 vCPU-minutes."]}}